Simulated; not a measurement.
{"formula": "KCrTeO6", "space_group": "P312", "property": "Bader charges", "method": {"name": "r²SCAN, with Bader's analysis of the density", "program": "our DFT code", "known_error": "In our tests on over 100 crystals, our DFT code's and VASP's mean charges of an element differed by 0.01 e in the median, and by about 0.3 e at most, in perchlorates, where our DFT code's match a calculation with all the electrons."}, "notes": ["A Bader charge is not an oxidation state: in a salt it's usually smaller, and in an alloy it also counts how the atoms share the space.", "Our own script averages the atoms' charges, and gives any maximum of the density on a bond between two like atoms of a non-metal or metalloid to those atoms.", "The values leave out spin–orbit coupling.", "The remaining notes are on the crystal's structure and ground state.", "r²SCAN can choose the wrong magnetic order, or give one to a crystal that really has none."], "caution": "The crystal's structure or ground state is in some doubt; see the notes after the results.", "structure": {"cell": {"a": 5.095, "c": 5.933}, "sites": [["K", "1a", 0, 0, 0], ["Cr", "1d", "1/3", "2/3", 0.5], ["Te", "1f", "2/3", "1/3", 0.5], ["O", "6l", 0.0099, 0.4052, 0.6831]], "relaxed_in": "r²SCAN", "starting_structure": "a calculated one from the Alexandria database"}, "values": {"mean_charges_e": {"K": 0.91, "Cr": 2.19, "Te": 3.38, "O": -1.08}, "mean_basin_volumes_Å3": {"K": 20.8, "Cr": 6.4, "Te": 8.9, "O": 15.7}}, "ground_state": {"method": "r²SCAN", "program": "our DFT code", "energy_above_hull_meV_per_atom": 89, "magnetic_order": "antiferromagnetic"}, "notes_on_the_results": {"notes": ["The basins leave out 2% of the cell, where the density is under 0.001 electrons per bohr³.", "The remaining notes are on the crystal's structure and ground state.", "Without a U, the gap in r²SCAN of a compound with moments on an open d shell can be several times too narrow."]}, "run_times": {"this_property": ["Our DFT code, r²SCAN single point with Bader charges (18 atoms, 256 k-points, spin-polarised): 56 s on 16 vCPUs (Intel Xeon)."]}}